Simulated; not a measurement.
{"formula": "CrNi2Rh", "space_group": "P4/mmm", "property": "plasma frequency and Fermi velocity", "method": {"name": "r²SCAN", "program": "The DFT code and BoltzTraP2 26.3.1", "known_error": "In our tests on 28 metals, its plasma frequencies missed the measured ones by 13% in the median and were mostly too high, most of all in the magnets Fe and FeSn, at 1.7 and 2.6 times the measured."}, "notes": ["BoltzTraP2 interpolated the bands from 900 irreducible k-points. The sums over the Fermi surface are at 300 K, without spin–orbit coupling. The plasma frequency is Drude's, unscreened. All electrons are taken to have one mean free path λ, which isn't calculated. Correlations that make electrons heavier are left out.", "These are the figures of the magnetic order that is given, and can change much with that order.", "The remaining notes are on the crystal's structure and ground state.", "r²SCAN puts the magnetic metals Cr, Fe and Co too low in energy beside many of their compounds, so one that has been made can seem unstable, most of all where that element is among its competing phases.", "r²SCAN can give a metal moments that are too large, or that the real one lacks, and can choose the wrong order."], "structure": {"cell": {"a": 3.61, "c": 3.669}, "sites": [["Cr", "1a", 0, 0, 0], ["Ni", "2e", 0, 0.5, 0.5], ["Rh", "1c", 0.5, 0.5, 0]], "relaxed_in": "r²SCAN", "starting_structure": "a calculated one from the Alexandria database"}, "values": {"plasma_frequency_eV": 5.14, "rms_fermi_velocity_1e5_m_per_s": 3.15, "resistivity_times_mean_free_path_1e-16_ohm_m2": 6.9, "lowest_plasma_frequency_eV": 5.06, "highest_plasma_frequency_eV": 5.3, "resistivity_times_mean_free_path_along_best_axis_1e-16_ohm_m2": 6.13, "resistivity_times_mean_free_path_along_worst_axis_1e-16_ohm_m2": 7.37, "spin_polarisation_of_current_percent": 62}, "ground_state": {"method": "r²SCAN", "program": "dft", "energy_above_hull_meV_per_atom": 41, "magnetic_order": "ferrimagnetic"}, "notes_on_the_results": {"notes": ["The plasma frequency is 5.06 eV in the ab plane and 5.30 along c, with a root mean square of 5.14.", "The resistivity times λ is 7.37 × 10⁻¹⁶ Ω m² in the ab plane and 6.13 along c, with a harmonic mean of 6.90.", "The mean plasma frequency is 4.63 eV for the majority spin and 2.24 eV for the minority spin, which add in squares. In these sums the two spins have 1.11 and 0.11 states per eV and atom, with root-mean-square velocities of 2.97 and 4.48 × 10⁵ m/s. With one relaxation time, the current's spin polarisation is 62%, in favour of the majority spin."]}, "run_times": {"this_property": ["r²SCAN single point with band energies (4 atoms, 4,212 k-points, bands at 150 k-points, spin-polarised): 27 s on 4 vCPUs (AMD EPYC).", "r²SCAN single point with band energies, 5 runs (4 atoms, 4,212 k-points, spin-polarised): from 9 s (bands at 450 k-points) to 14 s (bands at 364 k-points) on 16 vCPUs (AMD EPYC), summing to 56 s.", "BoltzTraP2, band interpolation and Boltzmann transport, 3 runs (4 atoms): from 11 s (15 bands, 150 irreducible k-points) to 19 s (16 bands, 900 irreducible k-points) on 4 vCPUs (AMD EPYC), summing to 41 s.", "Together these used 19 vCPU-minutes."]}}